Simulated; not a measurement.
{"series": "Ta in place of Al at the interfaces of NiAl (CsCl type)", "what_changes": "the other material or the faces that meet", "about": "These values are gathered from the members' own records, and the series may have further members that aren't given here. A pair of members is compared in the methods that have both. The methods disagree on it if two put it in opposite orders, each by more than any stated margin, and it's otherwise too close to tell if one is within that margin. Signs are counted likewise. A percentage is null where the mean size is within the margin. Agreement between methods doesn't show that they're right.", "quantities": [{"quantity": "segregation energy, in eV: the guest's lowest form at the interface less its lowest in the bulk, so negative where it's bound", "methods_and_checks": ["r²SCAN relaxations, from a learned potential's search, with the other methods as single points on those structures, scaled to their own lattices. They're at 0 K, with one guest in a small periodic cell. A guest is kept to its named sort of site, in the bulk too, though it may prefer another. In our tests on 6 cases at interfaces, twice the area moved the lowest segregation energy by 0.04 eV on average (8% of the mean size, and at most 0.11 eV), and the change in the work of separation by 0.07 eV on average (8% of the mean size, and at most 0.18 eV). Harder searches on other potentials found a form over 0.05 eV lower, in the bulk or at the interface, in none of 20 random cases, and on the faces in 4 of 20. None of those tests had a compound wire or SiO2. Too few measurements could be compared to pass or fail our segregation energies at interfaces. Against the only one, a loosely measured enthalpy at Al's interface with Al₂O₃, r²SCAN bound the guest too weakly, by 57% of the measured size."], "members": [{"member": "coincidence interface of NiAl(110) with Ru(0001)", "r²SCAN": -0.55, "PBEsol": -0.51, "RPBE": -0.49}, {"member": "coincidence interface of NiAl(110) with O-terminated α-quartz SiO2(0001)", "note": "The clean interface already has Ni on sites of the crystal's Al (1.3 to 1.6 Å from the plane). Sites here are named by their atoms in the clean cell. So a guest or vacancy in such an atom's place is really on the other sublattice, and its binding includes that antisite's removal, while the other element in its place restores the crystal's order.", "r²SCAN": -1.02, "PBEsol": -0.79, "RPBE": -0.82}], "agreement": {"margin": 0.05, "all methods": {"on_each_member's_sign": {"agree": 2, "disagree": 0}, "on_each_pair's_order": {"agree": 1, "disagree": 0}}, "PBEsol against r²SCAN": {"on_each_member's_sign": {"agree": 2, "disagree": 0}, "on_each_pair's_order": {"agree": 1, "disagree": 0}, "mean_difference": 0.135, "mean_absolute_difference_as_percent_of_the_mean_size": 17.2, "mean_absolute_difference_in_changes_between_members_as_percent_of_their_mean_size": 40.4}, "RPBE against r²SCAN": {"on_each_member's_sign": {"agree": 2, "disagree": 0}, "on_each_pair's_order": {"agree": 1, "disagree": 0}, "mean_difference": 0.13, "mean_absolute_difference_as_percent_of_the_mean_size": 16.6, "mean_absolute_difference_in_changes_between_members_as_percent_of_their_mean_size": 29.8}}}, {"quantity": "change in the ideal work of separation, in eV for each guest, when the interface is parted into two free faces, with the guest on the face of the wire", "methods_and_checks": ["r²SCAN relaxations, from a learned potential's search, with the other methods as single points on those structures, scaled to their own lattices. They're at 0 K, with one guest in a small periodic cell. A guest is kept to its named sort of site, in the bulk too, though it may prefer another. In our tests on 6 cases at interfaces, twice the area moved the lowest segregation energy by 0.04 eV on average (8% of the mean size, and at most 0.11 eV), and the change in the work of separation by 0.07 eV on average (8% of the mean size, and at most 0.18 eV). Harder searches on other potentials found a form over 0.05 eV lower, in the bulk or at the interface, in none of 20 random cases, and on the faces in 4 of 20. None of those tests had a compound wire or SiO2. This sort missed its lab check, of the sign of a guest's effect on adhesion. With the guest in the lowest form that counted on either face, r²SCAN (in some cases r²SCAN+rVV10) had the right sign in 12 of 13 cases where it lowers a measured adhesion, and in 6 of 11 where it raises one (3 of 11 before we found values on oxides' faces unsound, and stopped counting them). With the guest kept on the wire's face those were 9 of 13 and 9 of 11. Most of the measurements are loose, and a bare face can be far more reactive than a real one."], "members": [{"member": "coincidence interface of NiAl(110) with Ru(0001)", "note": "The clean NiAl parts more easily within itself, so this isn't where the joint would break, and its own atoms may also gain by staying on the other face.", "r²SCAN": 0.28, "PBEsol": 0.25, "RPBE": 0.24}, {"member": "coincidence interface of NiAl(110) with O-terminated α-quartz SiO2(0001)", "note": "In r²SCAN, PBEsol and RPBE, on the faces, the cell without the guest is magnetic, and the guest can change its moments. The clean NiAl parts more easily within itself, so this isn't where the joint would break, and its own atoms may also gain by staying on the other face. So its faces are metastable, and the value of a guest that disturbs them is unsure by up to about 1.0 eV. The bare oxygen-rich face is far more reactive than a real one, and the lowest way of pairing its oxygens wasn't searched for. The clean interface already has Ni on sites of the crystal's Al (1.3 to 1.6 Å from the plane). Sites here are named by their atoms in the clean cell. So a guest or vacancy in such an atom's place is really on the other sublattice, and its binding includes that antisite's removal, while the other element in its place restores the crystal's order.", "r²SCAN": 0.77, "PBEsol": 0.62, "RPBE": 0.7}], "agreement": {"margin": 0.05, "all methods": {"on_each_member's_sign": {"agree": 2, "disagree": 0}, "on_each_pair's_order": {"agree": 1, "disagree": 0}}, "PBEsol against r²SCAN": {"on_each_member's_sign": {"agree": 2, "disagree": 0}, "on_each_pair's_order": {"agree": 1, "disagree": 0}, "mean_difference": -0.09, "mean_absolute_difference_as_percent_of_the_mean_size": 17.1, "mean_absolute_difference_in_changes_between_members_as_percent_of_their_mean_size": 24.5}, "RPBE against r²SCAN": {"on_each_member's_sign": {"agree": 2, "disagree": 0}, "on_each_pair's_order": {"agree": 1, "disagree": 0}, "mean_difference": -0.055, "mean_absolute_difference_as_percent_of_the_mean_size": 10.5, "mean_absolute_difference_in_changes_between_members_as_percent_of_their_mean_size": 6.1}}}]}